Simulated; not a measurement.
{"formula": "La2CuInS5", "space_group": "Pnma", "property": "relaxed structure and formation energy", "method": {"name": "r²SCAN", "program": "dft", "known_error": "On compounds other than oxides and halides in our tests, it missed measured formation enthalpies by 0.06 eV per atom and volumes by 1.6% on average. Its competing phases and elements may have used any of our builds. Put on one zero, their energies agreed within 0.13 meV per atom in nine of ten, but about one magnetic run in fifty ended in another state."}, "notes": ["A learned potential took the relaxation's first steps, and DFT finished it. No distortion of lower symmetry was looked for, except any that an order of spins or orbitals brings, so the crystal may be unstable against one.", "The hull is built from a list of measured and predicted phases of these elements, in the same method. Most of those were relaxed by a learned potential and then loosely by DFT, which in a few left the potential's cell as it was.", "In our tests the cohesive energies of 22 transition metals missed by 0.4 eV per atom on average, and a compound carries its elements' errors in proportion.", "A label such as La1 counts that element's sites, in the structure's order.", "Our list of phases has no other structure of this formula, so none was compared.", "The relaxed crystal is itself among the listed phases, one from the Materials Project.", "r²SCAN puts Cu's and Ag's filled d levels too high, so such a compound's gap is typically 0.6 to 1.1 eV too narrow, and can close."], "values": {"formation_energy_eV_per_atom": -1.696, "energy_above_hull_meV_per_atom": 0, "cohesive_energy_eV_per_atom": 4.91, "band_gap_eV": 1.17, "gap_is_direct": false, "least_direct_gap_eV": 1.18, "density_g_per_cm3": 5.26, "volume_Å3_per_atom": 21.61, "magnetic_order": "none", "dimensions_of_bonding": 3, "is_polar": false, "nearest_neighbours_Å": {"Cu–S": 2.26, "In–S": 2.58, "La–S": 2.92}, "neighbours": {"La1": "8 S at 2.94 to 3.21 Å and 1 Cu at 3.24 Å", "La2": "8 S at 2.92 to 3.29 Å", "Cu": "4 S (1 at 2.26, 2 at 2.32 and 1 at 2.52 Å), 2 Cu at 2.82 Å and 1 La at 3.24 Å [CuS₄ tetrahedron, uneven bonds, angles 90 to 117°]", "In": "6 S at 2.58 to 2.78 Å [InS₆ octahedron, angles 84 to 100°]", "S1": "1 In at 2.58 Å and 4 La (2 at 2.95 and 2 at 2.99 Å)", "S2": "3 Cu (2 at 2.32 and 1 at 2.52 Å), 1 In at 2.62 Å and 2 La at 3.02 Å", "S3 and S4": "2 In at 2.59 to 2.78 Å and 3 La at 2.98 to 3.29 Å", "S5": "1 Cu at 2.26 Å and 4 La (2 at 2.92 and 2 at 2.94 Å)"}, "shortest_distances_of_other_pairs_Å": {"La–La": 3.96, "In–In": 3.96, "Cu–In": 3.97, "La–In": 3.98}, "lowest_mixture_of_other_formulas": [{"formula": "La3InS6", "space_group": "P2_12_12", "share_of_atoms": 0.556, "formation_energy_eV_per_atom": -2.094, "structure_is_from": "the Materials Project"}, {"formula": "CuInS2", "space_group": "I-42d", "share_of_atoms": 0.222, "formation_energy_eV_per_atom": -0.64, "structure_is_from": "the Materials Project"}, {"formula": "LaCuS2", "space_group": "Pnma", "share_of_atoms": 0.222, "formation_energy_eV_per_atom": -1.706, "structure_is_from": "our own calculations"}], "energy_above_that_mixture_meV_per_atom": -12}, "structure": {"cell": {"a": 11.605, "b": 3.963, "c": 16.915}, "sites": [["La", "4c", 0.0194, 0.25, 0.1784], ["La", "4c", 0.364, 0.25, 0.0925], ["Cu", "4c", 0.4134, 0.25, 0.4986], ["In", "4c", 0.3052, 0.25, 0.8609], ["S", "4c", 0.0127, 0.25, 0.694], ["S", "4c", 0.1018, 0.25, 0.9278], ["S", "4c", 0.1132, 0.25, 0.4617], ["S", "4c", 0.2594, 0.25, 0.273], ["S", "4c", 0.3182, 0.25, 0.6154]], "relaxed_in": "r²SCAN", "before_relaxation": {"source": "a calculated one from the Materials Project", "space_group": "Pnma", "cell": {"a": 11.605, "b": 3.98, "c": 16.92}, "sites": [["La", "4c", 0.0196, 0.25, 0.1785], ["La", "4c", 0.3646, 0.25, 0.0919], ["Cu", "4c", 0.405, 0.25, 0.4969], ["In", "4c", 0.3046, 0.25, 0.8588], ["S", "4c", 0.0135, 0.25, 0.6942], ["S", "4c", 0.1012, 0.25, 0.9265], ["S", "4c", 0.1139, 0.25, 0.4622], ["S", "4c", 0.2603, 0.25, 0.2702], ["S", "4c", 0.3176, 0.25, 0.6168]]}}, "notes_on_the_results": {"notes": ["Through its 8 S, La1 shares faces with 4 La, edges with 3 Cu and 4 In, and corners with 6 La and 2 Cu. Through its 8 S, La2 shares faces with 4 La, edges with 2 La and 3 In, and corners with 4 La, 2 Cu and 4 In. Through its 4 S, Cu shares edges with 3 La and 2 Cu, and corners with 4 La, 2 Cu (Cu–S–Cu 117°) and 3 In. Through its 6 S, In shares edges with 7 La and 2 In, and corners with 4 La and 3 Cu.", "The formation energy is relative to double hcp La, fcc Cu, tetragonal In and orthorhombic S₈.", "No moments survive from a start with parallel spins.", "The band gap is indirect, from Γ to a point near k = (0, 0, 0.33). At their nearest, the two edges' k-points lie 0.12 Å⁻¹ apart. The least direct gap lies at Γ. Here k is in the reciprocal axes of the conventional cell."]}, "run_times": {"relaxation_and_ground_state": ["The learned potential PET-MAD, first guess at the structure, which DFT may not use (36 atoms): 31 s on 4 vCPUs (AMD EPYC).", "r²SCAN single point (36 atoms, 12 k-points, spin-polarised): 43 s on 4 vCPUs (AMD EPYC).", "r²SCAN single point (36 atoms, 60 k-points): 14 s on 16 vCPUs (AMD EPYC).", "r²SCAN relaxation (36 atoms, 12 k-points, 6 steps): 19 s on 16 vCPUs (AMD EPYC).", "r²SCAN single point with band energies, 3 runs (36 atoms, 12 k-points): from 13 s (bands at 8 k-points) to 23 s (bands at 32 k-points) on 16 vCPUs (AMD EPYC), summing to 53 s.", "Together these used 28 vCPU-minutes."]}}